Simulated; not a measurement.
{"step": "HCOOH* → HCO* + OH*", "covered_by": "F*, 12 in the cell, or 10.7 a nm²", "face": "Mo(110)", "about": "Part of a network of reactions for the thermal atomic layer deposition of Mo on itself. The slab was cut from the crystal at rev-vdW-DF2's lattice (a = 3.149 Å), and is 6.7 Å thick, with its lowest 50% of atoms held. In rev-vdW-DF2's tests of this slab with Cl, CO and an adatom, a finer k-mesh than the energies' moved an energy of adsorption by up to 0.03 eV (1.5%), a wider cell (where the site was the same) by 0.02 eV (0.8%), and more held layers by 0.02 eV (0.9%), where the percentages are of those energies' mean size. ", "method": "Plane-wave PAW DFT in our DFT code. rev-vdW-DF2 made the structures and vibrations, from starts that learned potentials proposed, and r²SCAN+rVV10, optB88-vdW and RPBE are single points on those structures. optB88-vdW is close kin to rev-vdW-DF2, so their agreement shows little. RPBE has no dispersion, so it binds large fragments too weakly, to the slab and to each other. A star marks what is adsorbed. Energies are electronic, with no zero-point energy unless they say so. PET-MAD ran with D3 dispersion. The slab is Mo64, with its lowest 32 atoms held, in a cell of 1.12 nm² by 22.5 Å, with a dipole correction. Its k-mesh is 2×2 shifted for structures and 3×3 for energies, which are extrapolated from a Gaussian smearing of 0.2 eV. Each energy had a search for lower electronic states. rev-vdW-DF2's also tested for a magnet, and the other methods have spin only where it found one. In a bond or a structure the slab's atoms are marked (s) and the layer's (l), and z is from the slab's highest atom under the layer alone. Atoms count as bonded within 1.22 times the sum of their covalent radii plus 0.1 Å, and hollows of different stacking aren't told apart. Wavenumbers are with the slab held still, so by the reduced mass the stretch of a bond to one of its atoms is too low, by up to about half where that atom is much the lighter. The layer is held still too, so the stretch of a heavy atom's bond to one of its light atoms can be several times too low. The layer's copies are spectators, and whatever the equation names is added to them. Every structure has that same count, which stay whole on the slab but are arranged anew, and its energy is taken against the layer alone, as its own search arranged it, which needn't be the lowest way. What is added can squeeze the spectators into the rest of a small cell, which can cost more than on a wide face at this coverage. Only a metal atom that is added, bare or in a complex, may bond to spectators, and not if one of its ligands is their like. Any other bond to one counts as another species, and so as another step. Whether such a layer would form, or last at a process's temperature, isn't tested here. Each reactant and product is at its lowest found, in a cell of its own with the whole layer.", "the_layer_alone_in_rev-vdW-DF2": {"copies_by_their_bonds": {"F to 3 Mo": 8, "F to 2 Mo": 4}}, "search": "The learned potential PET-MAD began 18 scans and 40 guesses with the bonds half made, tried tops in 64 further arrangements of the spectators, and refined the lowest. DFT tried 3 of its lowest paths, and a lower one may exist. Moves between sites, of the spectators too, are taken to be faster than the step.", "known_errors": ["Against 15 barriers of small molecules on Ru, Rh, Ir and NiAl, derived from measurements (three are those of functionals that match molecular beams, one of them RPBE), the mean absolute error was 0.41 eV (46% of the mean size) in rev-vdW-DF2, 0.50 (55%) in r²SCAN+rVV10, 0.35 (39%) in optB88-vdW and 0.16 (18%) in RPBE. On average rev-vdW-DF2 put the 7 from the gas 0.56 eV (77%) too low, the 5 splittings on the surface 0.29 eV (31%) too low and the 3 recombinations 0.28 eV (22%) too high. In rev-vdW-DF2, 29 differences between them of over 0.2 eV (0.87 on average) were 58% off, and 86% had the right sign. So rev-vdW-DF2 missed our pass mark (0.2 eV and 25%, with differences under 50% off and 85% right in sign). RPBE met it. Trends between faces are barely tested. No measured case had a halogen, a precursor or a large ligand, or was on Mo or a silicide.", "That check is of clean faces. Among spectators only two values were checked, water's binding among O on Ru and CO's barrier to burning among O on Rh (with 0.44 of a layer, against the measured 0.5), and the mean absolute error was 0.18 eV (20% of the mean size) in rev-vdW-DF2, 0.33 (37%) in r²SCAN+rVV10, 0.18 (21%) in optB88-vdW and 0.27 (30%) in RPBE. These are too few for a pass.", "A lower arrangement may exist. A fragment that is no step's reactant has seldom had such a start.", "Of 161 random states and tops on covered faces, a search twice as long from another seed found one lower by over 0.1 eV for 29 (18%), by 1.12 eV at most, and only a higher one for 25. It found one for 1 of the 2 that had none.", "In 14 random cases with no spin in the narrower cells, VASP's r²SCAN+rVV10 gave the saddles' heights over their two ends within 0.008 eV of this program's on average (1.0% of their mean size), and 0.04 eV at worst."], "outcome": "The top is a saddle that was converged on DFT's forces, with a negative curvature along its mode. DFT relaxations from its two sides gave the structures before and after it. Those could stop at 0.05 eV/Å, so either may be a shelf and no true minimum.", "top_above_the_reactants_eV": {"covered": {"rev-vdW-DF2": 0.52, "r²SCAN+rVV10": 0.51, "optB88-vdW": 0.49, "RPBE": 0.65, "range": "0.16 eV, 29% of their mean size (0.03 eV without RPBE)"}, "clean": {"rev-vdW-DF2": 0.25, "r²SCAN+rVV10": 0.28, "optB88-vdW": 0.22, "RPBE": 0.21}}, "top_above_the_free_molecule_eV": {"covered": {"rev-vdW-DF2": -0.89, "r²SCAN+rVV10": -1.18, "optB88-vdW": -0.92, "signs": "differ, but only by RPBE's"}, "clean": {"rev-vdW-DF2": -1.44, "r²SCAN+rVV10": -1.65, "optB88-vdW": -1.5, "RPBE": -0.46}}, "top_above_the_products_eV": {"covered": {"rev-vdW-DF2": 2.06, "r²SCAN+rVV10": 2.21, "optB88-vdW": 2.01, "RPBE": 2.06, "range": "0.20 eV, 10% of their mean size (0.20 eV without RPBE)"}, "clean": {"rev-vdW-DF2": 1.75, "r²SCAN+rVV10": 1.91, "optB88-vdW": 1.72, "RPBE": 1.6}}, "reaction_energy_eV": {"covered": {"rev-vdW-DF2": -1.54, "r²SCAN+rVV10": -1.7, "optB88-vdW": -1.53, "RPBE": -1.4, "range": "0.30 eV, 19% of their mean size (0.17 eV without RPBE)", "signs": "agree"}, "clean": {"rev-vdW-DF2": -1.5, "r²SCAN+rVV10": -1.63, "optB88-vdW": -1.49, "RPBE": -1.39}}, "rise_of_the_top_from_the_clean_face_eV": {"rev-vdW-DF2": 0.55, "r²SCAN+rVV10": 0.47, "optB88-vdW": 0.59, "signs": "agree"}, "rates": {"about": "By transition-state theory, at kT/h over the highest in free energy of the top and the two sides, with no tunnelling, diffusion or count of equivalent paths. Where two fragments meet, a constant is per site, and is to be multiplied by both coverages. The adsorbate's atoms vibrate harmonically on a rigid slab, with imaginary modes and those under 50 cm⁻¹ raised to that, which understates the entropy of what is loosely bound. They leave out the layer's own vibrations and the entropy of its arrangements.", "°C": [200, 300, 400], "forward": {"rev-vdW-DF2_zero_point_change_to_the_top_eV": -0.05, "rev-vdW-DF2_prefactor_over_the_top_at_300_°C_per_s": "6.8e+12", "log10_rate_constant_per_s": {"rev-vdW-DF2": [7.9, 8.8, 9.4], "r²SCAN+rVV10": [7.9, 8.8, 9.5], "optB88-vdW": [8.2, 9.0, 9.6], "RPBE": [6.4, 7.6, 8.4], "range": [1.8, 1.4, 1.2], "range_without_RPBE": [0.3, 0.2, 0.2]}}, "backward": {"rev-vdW-DF2_zero_point_change_to_the_top_eV": 0.01, "rev-vdW-DF2_prefactor_over_the_top_at_300_°C_per_s": "8.5e+12", "log10_rate_constant_per_s": {"rev-vdW-DF2": [-9.1, -5.2, -2.5], "r²SCAN+rVV10": [-10.7, -6.6, -3.7], "optB88-vdW": [-8.6, -4.9, -2.2], "RPBE": [-9.1, -5.2, -2.5], "range": [2.1, 1.7, 1.5], "range_without_RPBE": [2.1, 1.7, 1.5]}}, "from_the_gas": {"about": "Of an ideal gas that is trapped at every collision, and then either leaves or takes this step, on 15 sites a nm². It assumes a free way to where the path begins, which may be a ready hole in the layer, so the real chance may be orders of magnitude lower.", "collisions_per_site_and_s_at_10_Pa": [12000.0, 11000.0, 10000.0], "log10_chance_per_collision_if_the_way_in_is_free": {"rev-vdW-DF2": [0.0, 0.0, 0.0], "r²SCAN+rVV10": [0.0, 0.0, 0.0], "optB88-vdW": [0.0, 0.0, 0.0], "RPBE": [-8.1, -7.5, -7.0], "range": [8.1, 7.5, 7.0], "range_without_RPBE": [0.0, 0.0, 0.0]}}}, "in_rev-vdW-DF2": {"apart": {"HCOOH*": "O to 2 Mo; C to 3 Mo; O to 1 Mo", "HCO*": "C to 3 Mo; O to 2 Mo", "OH*": "O to 3 Mo"}, "along_the_path": {"before": {"eV_against_the_top_on_the_structures_mesh": -0.14, "parting_C2–O4_Å": 1.48, "bonded": "O to 2 Mo (×2); C to 2 Mo"}, "top": {"eV_against_the_top_on_the_structures_mesh": 0.0, "parting_C2–O4_Å": 1.82, "bonded": "O to 2 Mo (×2); C to 2 Mo"}, "after": {"eV_against_the_top_on_the_structures_mesh": -0.91, "parting_C2–O4_Å": 2.7, "bonded": "O to 2 Mo; C to 2 Mo; O to 3 Mo"}}, "at_the_top": {"bonds_to_the_slab_Å": {"O1–Mo(s)": [2.2, 2.32], "C2–Mo(s)": [2.14, 2.63], "O4–Mo(s)": [2.18, 2.19]}, "own_bonds_Å": {"O1–C2": 1.29, "C2–H3": 1.1, "O4–H5": 0.99}, "bader_charge_e": -0.83, "bader_charges_e": {"O1": -1.09, "C2": 0.59, "H3": 0.12, "O4": -1.06, "H5": 0.61}, "work_function_eV": {"the_layer_alone": 5.59, "with_it": 5.26}, "wavenumbers_cm-1": "315i 172 180 279 320 409 455 497 624 855 954 1128 1274 3015 3442", "to_the_nearest_spectators_Å": ["H5–F(l) 1.94", "O1–F(l) 2.54", "O4–F(l) 2.75"], "structure_Å": "O1 0.00 0.00 1.81; C2 1.08 -0.70 1.89; H3 1.60 -0.81 2.85; O4 0.51 -2.41 1.65; H5 0.79 -3.17 2.22; Mo(s) -1.61 0.07 0.14; Mo(s) 1.12 0.13 -0.08; Mo(s) 1.85 -2.28 -0.07; Mo(s) -0.85 -2.32 -0.06; F(l) 1.39 -4.92 1.64; F(l) -1.38 2.08 1.34; F(l) 3.22 -2.77 1.42"}}, "doubts": ["The barrier to getting through the layer from the gas has no estimate here, and may be what limits this step."], "run_times": ["a search for a fragment's layers with the learned potential PET-MAD (90 atoms): 5,253 s on 16 vCPUs (AMD EPYC).", "anneals by molecular dynamics, and relaxations with a learned potential, and not DFT (76 atoms): 202 s on one shared H100.", "relaxations with a learned potential, and not DFT (76 atoms): 2 s on one shared H100.", "rev-vdW-DF2 relaxation of a slab in our DFT code, 5 runs (76 atoms): 44 to 108 s each on 16 vCPUs (AMD EPYC, Intel Xeon).", "rev-vdW-DF2 single point on a slab in our DFT code, with a search for lower electronic states, 3 runs (76 to 81 atoms): 23 to 454 s each on 16 vCPUs (AMD EPYC).", "a search for a fragment's poses with the learned potential PET-MAD (69 atoms): 295 s on 16 vCPUs (AMD EPYC).", "a search for a step's saddles with the learned potential PET-MAD, 2 runs (69 to 81 atoms): 391 to 660 s each on 16 vCPUs (AMD EPYC).", "a search for a fragment's poses among spectators with the learned potential PET-MAD (81 atoms): 370 s on 16 vCPUs (AMD EPYC).", "rev-vdW-DF2 search for a saddle and its ends in our DFT code, with the learned potential PET-MAD choosing the steps (81 atoms): 2,229 s on 16 vCPUs (Intel Xeon).", "r²SCAN+rVV10 single point on a slab in our DFT code, with a search for lower electronic states, 2 runs (76 to 81 atoms): 183 to 184 s each on 16 vCPUs (AMD EPYC, Intel Xeon).", "optB88-vdW single point on a slab in our DFT code, with a search for lower electronic states, 2 runs (76 to 81 atoms): 45 to 64 s each on 16 vCPUs (AMD EPYC).", "RPBE single point on a slab in our DFT code, with a search for lower electronic states, 2 runs (76 to 81 atoms): 31 to 49 s each on 16 vCPUs (AMD EPYC).", "rev-vdW-DF2 force constants of an adsorbate by finite differences in our DFT code (81 atoms): 431 s on 16 vCPUs (AMD EPYC)."]}